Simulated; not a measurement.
{"formula": "PrNi2Sn2", "space_group": "I4/mmm", "property": "orbital make-up of the electronic states", "method": {"name": "r²SCAN, with Löwdin's projections of the states", "program": "our DFT code", "known_error": "In our tests on 61 crystals, our DFT code and VASP agreed within 0.05 eV on a centre and 1 point on a share nine times in ten, but another choice of orbitals often changes a share by 10 to 60% of itself, and typically moves a centre by 0.1 eV, or by 0.3 for an early metal's d and 0.7 for a metal's p."}, "notes": ["Our DFT code projects the states on free atoms' orbitals, made orthogonal by Löwdin's method, and our own script averages over energy, so counts and shares are approximate.", "A shell's centre is the mean energy of the middle 80% of its filled states, over all its element's atoms, and its marks are the means around their 10% and 90% points. Its count includes its share of the bonds, so a formally empty shell has one too.", "Energies are from the Fermi level, and states are counted down to −12 eV, or −17 for Pr 5d, Sn 5s and Sn 5p. A shell may have gaps between its marks, so its centre is a mean and needn't be a level. Weight in a distant band can pull a mark far out, and the centre too.", "Densities of states are of both spins, and are converged to about 5%, except beside narrow peaks and in dips. Those at the Fermi level are averaged over about 0.1 eV, so beside a steep edge they take in its tail.", "The rest of the states lies in shells that aren't named, such as most elements' outer s, or in no orbital, as between the atoms. Most metals' empty p shells aren't projected on, so their neighbours' counts and shares take in part of that weight.", "The d shell of Pr is wide enough to take in part of the neighbours' states, so its weight in the filled states and at the Fermi level can be too high.", "These states are calculated without spin–orbit coupling, which would split Sn 5p.", "The remaining notes are on the crystal's structure and ground state.", "A real form can lie above another if it is made at high pressure or temperature. DFT can also misrank two forms, as r²SCAN puts rutile above anatase, and hcp Co above bcc.", "Pr is calculated as trivalent, with its 4f electrons held in the core, so their moment and levels are left out. Its PAW file is pslibrary's, regenerated with an added f projector that was set by agreement with VASP.", "The ground state's values with spin–orbit coupling are our DFT code's without it, plus the changes that VASP finds in r²SCAN, since our DFT code can't add it with our PAW files that hold 4f electrons in the core."], "caution": "The crystal's structure or ground state is in some doubt; see the notes after the results.", "values": {"filled_shells": {"Pr 5d": {"electrons_per_atom": 2.2, "centre_eV": -2.11, "lower_mark_eV": -6.7, "upper_mark_eV": -0.2}, "Ni 3d": {"electrons_per_atom": 9.0, "centre_eV": -1.65, "lower_mark_eV": -2.8, "upper_mark_eV": -0.6}, "Sn 5s": {"electrons_per_atom": 1.4, "centre_eV": -7.88, "lower_mark_eV": -9.4, "upper_mark_eV": -4.0}, "Sn 5p": {"electrons_per_atom": 3.0, "centre_eV": -2.94, "lower_mark_eV": -5.5, "upper_mark_eV": -0.8}}, "states_at_the_fermi_level_per_eV_per_atom": 0.68, "mean_states_per_eV_per_atom_in_ranges_from_the_fermi_level": {"−1.5 to 0 eV": 1.38, "−0.3 to 0 eV": 0.88, "0 to 0.3 eV": 0.52, "0 to 1.5 eV": 0.35}, "shares_at_the_fermi_level_percent": {"Ni 3d": 46, "Pr 5d": 26, "Sn 5p": 20, "Sn 5s": 3, "the rest": 5}, "states_at_the_fermi_level_per_eV_per_atom_of_its_element": {"Pr 5d": 0.88, "Ni 3d": 0.78, "Sn 5s": 0.045, "Sn 5p": 0.35}}, "structure": {"cell": {"a": 4.427, "c": 10.414}, "sites": [["Pr", "2a", 0, 0, 0], ["Ni", "4d", 0, 0.5, 0.25], ["Sn", "4e", 0, 0, 0.3616]], "relaxed_in": "r²SCAN", "starting_structure": "a calculated one from the Materials Project"}, "ground_state": {"method": "r²SCAN", "program": "our DFT code", "energy_above_hull_meV_per_atom": 45, "magnetic_order_without_4f_moments": "none"}, "notes_on_the_results": {"notes": ["Within 1.5 eV of the Fermi level the density of states, per eV and atom and averaged over about 0.1 eV, is highest (3.57) at −1.40 eV. It stays above half of that from −1.83 to −1.23 eV, which reaches beyond those 1.5 eV. Within 1.5 eV of the Fermi level it is lowest (0.16) at the upper end of that range.", "The remaining notes are on the crystal's structure and ground state.", "The crystal lies 45 meV per atom above another structure of this formula, one built by analogy with a form of NdNi₂Sn₂, in space group P4/nmm."]}, "run_times": {"this_property": ["Our DFT code, r²SCAN single point with density of states (5 atoms, 9×9×9 k-mesh, 16×16×16 k-mesh for the density of states): 34 s on 4 vCPUs (AMD EPYC)."]}}